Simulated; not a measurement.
{"formula": "Pr5Si2O8(SeO3)3F", "space_group": "P-1", "property": "point defect", "of": {"defect": "Er on Pr's site", "site": ["Pr", "2i", 0.3524, 0.4701, 0.2605]}, "method": {"name": "r²SCAN supercell at one k-point, searched from several starting structures in PBEsol, corrected for its size, and set against HSE06's band edges, with the 4f electrons of Er held in the core, as many as Er³⁺ has", "program": "VASP 6.6.1, with our DFT code for the band edges and the permittivity, and pydefect 0.10.1 for the correction", "known_error": "This sort of defect wasn't checked systematically, but donors' levels deeper than 0.1 eV were 0.4 eV from measured ones on average, and anion vacancies' 0.6 eV; any level at which the 4f shell of Er gains or loses an electron is missing, and so is any charge that needs one; formation energies were 0.5 eV off for Schottky and Frenkel pairs, nearly all in halides, and a like calculation of neutral oxygen vacancies was 0.8 eV off."}, "notes": ["An electron that might trap itself beside it wasn't sought. Only the nearest neighbours are listed, so longer bonds may be left out.", "The remaining notes are on the crystal's structure and ground state.", "Pr is calculated as trivalent, with its 4f electrons held in the core, so their moment and levels are left out. Its PAW file is pslibrary's, regenerated with an added f projector that was set by agreement with VASP.", "Pr's filled 4f level can really lie above the anions' bands, and narrow the gap greatly.", "The gap in r²SCAN is usually too narrow, unless a real 4f level lies inside it."], "caution": "Some of these results are doubtful; see the notes after them.", "structure": {"cell": {"a": 7.059, "b": 9.865, "c": 12.927, "alpha": 70.55, "beta": 76.87, "gamma": 69.47}, "sites": [["Pr", "2i", 0.0951, 0.1365, 0.3961], ["Pr", "2i", 0.298, 0.9738, 0.7365], ["Pr", "2i", 0.2983, 0.4185, 0.6228], ["Pr", "2i", 0.3107, 0.9197, 0.1441], ["Pr", "2i", 0.3524, 0.4701, 0.2605], ["Si", "2i", 0.1183, 0.7229, 0.3832], ["Si", "2i", 0.4779, 0.7941, 0.5287], ["Se", "2i", 0.0836, 0.6273, 0.8386], ["Se", "2i", 0.0869, 0.226, 0.8924], ["Se", "2i", 0.464, 0.2932, 0.0264], ["O", "2i", 0.0214, 0.9053, 0.3448], ["O", "2i", 0.0227, 0.0852, 0.8733], ["O", "2i", 0.0296, 0.6277, 0.3326], ["O", "2i", 0.0896, 0.6615, 0.5178], ["O", "2i", 0.0944, 0.8019, 0.7617], ["O", "2i", 0.0961, 0.3772, 0.2289], ["O", "2i", 0.143, 0.1614, 0.0221], ["O", "2i", 0.2456, 0.905, 0.526], ["O", "2i", 0.293, 0.5151, 0.78], ["O", "2i", 0.3224, 0.1947, 0.8112], ["O", "2i", 0.3542, 0.6904, 0.3185], ["O", "2i", 0.3626, 0.6732, 0.0881], ["O", "2i", 0.3778, 0.1703, 0.587], ["O", "2i", 0.4284, 0.1968, 0.3692], ["O", "2i", 0.4388, 0.692, 0.8711], ["O", "2i", 0.4537, 0.8987, 0.9499], ["O", "2i", 0.4916, 0.3879, 0.4418], ["F", "2i", 0.3468, 0.0482, 0.2565]], "relaxed_in": "r²SCAN", "starting_structure": "a calculated one from the Materials Project"}, "values": {"stable_charges": null, "transition_levels": null, "formation_energy_with_fermi_level_at_valence_band_top_eV": null, "formation_energy_with_fermi_level_in_mid_gap_eV": null}, "ground_state": {"method": "r²SCAN", "program": "our DFT code", "energy_above_hull_meV_per_atom": 0, "magnetic_order_without_4f_moments": "none"}, "notes_on_the_results": {"notes": ["Charges from +2 to −4 were calculated, in a supercell of 112 atoms whose images lie 9.9 Å apart. There, at one mean-value k-point, away from Γ, VASP relaxed 26 defect structures with PBEsol, and then, with r²SCAN, the best at each charge that the defect held. A relaxation stops, often at its first step in the second functional, once it is predicted to gain under 4 meV more in the first or 8 meV in the second, and that gain is counted. One that runs out of steps may have up to 50 meV left. The size correction (after Kumagai and Oba) uses a static permittivity of 10.9 to 17.3 by axis. Of three sites it is on the one that is lowest at a charge of 0, by 0.07 and 0.16 eV in PBEsol. Its other charges were started only there, and on another site its levels may differ. Of the five sites that Pr has, only three were calculated.", "The band edges are HSE06's, by our DFT code, 5.6 eV apart. Aligned by the mean electrostatic potential, HSE06's valence-band top lies 0.70 eV below r²SCAN's, and its conduction-band bottom 0.37 eV above r²SCAN's, whose gap is 4.52 eV with the supercell's settings. The 4f electrons of Pr are held in the core, so any band edge, level or trapping that they would bring is left out. Unless it is said below, a deep level stays put while those edges move, so its depth changes by that edge's shift.", "The defect's levels aren't settled, since at a charge of +2 a run didn't finish or didn't settle.", "The study goes on without counting those runs of the defect, so none of the numbers below is settled. That leaves no calculated state at a charge of +2, though one there may be stable. It may lie far lower, so any formation energy below may be far too high, and any charge beyond those that were calculated is a guess. As the Fermi level rises through the gap, the defect's charge goes from +1 to 0, then −2, then −3, then −4. (+1/0) lies 0.88 eV above the valence-band top and 4.70 eV below the conduction-band bottom: its hole traps itself on a single O (one with 2 Pr and 1 Si neighbours). That comes from the closed shell's own orbital, counted from the band edge, which avoids the self-interaction that spreads such a carrier. This level moves with that edge, so HSE06's shift is no part of its depth. This study doesn't try the perfect crystal, which may trap a hole as deeply by itself. (0/−2) lies 4.05 eV above the valence-band top and 1.53 eV below the conduction-band bottom. It takes more than one electron at once (negative U), and there the charge −1 lies 0.55 eV higher. (−2/−3) lies 4.45 eV above the valence-band top and 1.13 eV below the conduction-band bottom. (−3/−4) lies 4.52 eV above the valence-band top and 1.06 eV below the conduction-band bottom.", "At a charge of 0, it has 8 O at 2.32 to 2.50 Å, where Pr had 8 O at 2.45 to 2.58 Å. At a charge of −2, it has 8 O at 2.31 to 2.46 Å, where Pr had 8 O at 2.45 to 2.58 Å, and one Se atom has moved 0.7 Å off its site. At a charge of −3, with one unpaired electron and 84% of the atoms' spin on one Se and one O, it has 8 O at 2.29 to 2.48 Å, where Pr had 8 O at 2.45 to 2.58 Å, and one Se atom has moved 0.8 Å off its site. At a charge of −4, it has 8 O at 2.26 to 2.55 Å, where Pr had 8 O at 2.45 to 2.58 Å, and 2 O atoms have moved 0.7 to 0.8 Å off their sites. At a charge of +1 the defect has the trapped hole. 70% of its orbital is on one O, with 23% in all on two more O nearby. The first O's bond to Si, of 1.63 Å, lengthens by 0.05 Å, and its 2 bonds to Pr, of 2.45 Å, lengthen by 0.18 Å. Farther out, one O at 3.01 Å moves most, by 0.36 Å inwards.", "Formation energy, not settled: 0.36 eV with the Fermi level in mid-gap (−0.53 eV at the valence-band top and −4.90 eV at the conduction-band bottom), under the conditions of growth that favour the defect most, with chemical potentials, counted from the elements at 0 K, of −8.52 eV for Er and −7.96 eV for Pr, in equilibrium with solid Pr₂(SeO₃)₃ from the Materials Project, solid Er₂SiO₅ from the Materials Project, solid Er₂Si₂O₇ from the Materials Project and solid Er₃SiO₄(SeO₃)₂F from the Materials Project. Where the energy is below zero, the defect would form until it had moved the Fermi level. The competing phases have Pr only as trivalent, so a real phase with another valence could raise the defect's least cost.", "At a charge of −3 the defect can capture a hole from the valence-band top, which frees 4.45 eV. Its luminescence isn't settled, since its levels aren't, so these numbers are only for information. The atoms then move, by 6.6 amu^½ Å in mass-weighted distance, and give 2.02 eV to phonons, so the emission peaks at 2.42 eV. Of that relaxation, 0.22 eV is the correction for the cell's size, mostly for the ions' polarisation beyond it. The motion and its forces are only those within the cell. By the forces that set off that motion, the phonons' mean energy is 35 meV, and so the Huang–Rhys factor is 57. That makes the band 0.63 eV wide at half its height in the cold, and 0.82 eV at 300 K. The two states' parabolas cross 0.72 eV up, which is the classical barrier to capture without light. Any error in HSE06's gap passes into these energies.", "At a charge of +2 at least one starting structure didn't settle, or rearranged the whole cell, and is left out. The 4f electrons of Er are held in the core, so any band edge, level or trapping that they would bring is left out. A real Pr ion may take a hole itself, and turn tetravalent, so a state or level that has holes on other atoms may not be real."]}, "run_times": {"this_property": ["Our DFT code, r²SCAN single point (56 atoms, 18 k-points): 17 s on 16 vCPUs (AMD EPYC).", "Our DFT code, HSE06 single point with band energies (56 atoms, 8 k-points, bands at 5 k-points): 8.6 min on 32 vCPUs (AMD EPYC).", "Our DFT code, r²SCAN single point with band energies (56 atoms, 24 k-points, bands at 4 k-points): 16 s on 16 vCPUs (AMD EPYC).", "Our DFT code, r²SCAN DFPT Γ-point phonons, permittivity and Born charges with their ground state (56 atoms, 18 k-points, 32-point k-mesh for the field's response in a reduced basis): 3.9 h on 16 vCPUs (AMD EPYC).", "pydefect, finite-size charge corrections, 33 runs: 2 to 5 s each on 4 vCPUs (AMD EPYC), summing to 96 s.", "Its runs, timed or not, include those on the perfect crystal, and any on an element, but not those behind its hull of competing phases."]}}